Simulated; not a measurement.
{"formula": "GaGeMoO6", "space_group": "P4_2nm", "property": "effective masses", "method": {"name": "r²SCAN+U without spin–orbit coupling or phonons, as the bare bands' conductivity masses, averaged over each edge's carriers at 300 K", "program": "The DFT code and BoltzTraP2 26.3.1"}, "notes": ["A carrier's mass is the harmonic mean over directions.", "The distance to the next band is the least at one k-point, among the states within 0.1 eV of the edge.", "The moments are held in their order, which a real crystal may have lost at 300 K. Another order, even of nearly the same energy, can halve or double a heavy mass.", "These masses can depend strongly on the U, and with the same U two codes differed by a quarter in one of our tests. Real carriers in such a crystal may hop as small polarons, which are left out.", "Coordinates of k are in the reciprocal axes of the conventional cell.", "The remaining notes are on the crystal's structure and ground state.", "The gap in r²SCAN+U may be too narrow, but a U on Mo or W can also open a gap in a crystal that is really a metal.", "r²SCAN+U can choose the wrong magnetic order, or give one to a crystal that really has none.", "A U can give moments to a compound with one d electron that really has none, as it does the metal SrVO₃, and VO₂, whose ions really pair."], "caution": "Some of these results are doubtful; see the notes after them.", "values": {"electron_mass_mₑ": 2.6, "electron_masses_by_direction_mₑ": {"in the ab plane": 1.9, "along c": 12}, "electron_density_of_states_mass_mₑ": 4.2, "effective_density_of_conduction_states_at_300_K_per_cm3": 2.1e+20, "conduction_bottom_at": "near k = (0.36, 0.36, 0.03)", "distance_to_the_next_conduction_band_of_its_spin_eV": 0.29, "hole_mass_mₑ": 3.3, "hole_masses_by_direction_mₑ": {"in the ab plane": 3.0, "along c": 3.8}, "hole_density_of_states_mass_mₑ": 8.0, "effective_density_of_valence_states_at_300_K_per_cm3": 5.7e+20, "valence_top_at": "near k = (0.27, 0.27, 0)", "distance_to_the_next_valence_band_of_its_spin_eV": 0.32}, "structure": {"cell": {"a": 4.493, "c": 9.019}, "sites": [["Ga", "2a", 0, 0, 0], ["Ge", "2a", 0, 0, 0.3344], ["Mo", "2a", 0, 0, 0.6669], ["O", "4c", 0.1924, 0.1924, 0.4959], ["O", "4c", 0.1955, 0.1955, 0.1739], ["O", "4c", 0.203, 0.203, 0.8348]], "relaxed_in": "r²SCAN+U (U = 2.7 eV on Mo)", "starting_structure": "a calculated one from the Alexandria database"}, "ground_state": {"method": "r²SCAN+U", "program": "dft", "energy_above_hull_meV_per_atom": 6, "magnetic_order": "antiferromagnetic"}, "notes_on_the_results": {"notes": ["HSE06 puts the valence top at X, so the holes' masses may differ from these."], "on_the_method": {"known_error": "We have no test on magnets or on bands as narrow as its holes', whose masses depend strongly on the functional and the U, and whose real carriers often hop as small polarons."}}, "run_times": {"this_property": ["r²SCAN+U single point with band energies, 6 runs (18 atoms, 196 k-points, spin-polarised): from 17 s (bands at 1 k-point) to 1.7 min (bands at 320 k-points) on 16 vCPUs (AMD EPYC), summing to 5.4 min.", "BoltzTraP2, band interpolation and Boltzmann transport (18 atoms, 10 bands, 561 irreducible k-points): 9 s on 4 vCPUs (AMD EPYC).", "Together these used 87 vCPU-minutes."]}}